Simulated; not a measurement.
{"formula": "Cs5NpS6", "space_group": "C2/m", "property": "Bader charges", "method": {"name": "r²SCAN+rVV10, with Bader's analysis of the density", "program": "our DFT code", "known_error": "In our tests on over 100 crystals, our DFT code's and VASP's mean charges of an element differed by 0.01 e in the median, and by about 0.3 e at most, in perchlorates, where our DFT code's match a calculation with all the electrons."}, "notes": ["A Bader charge is not an oxidation state: in a salt it's usually smaller, and in an alloy it also counts how the atoms share the space.", "Our own script averages the atoms' charges, and gives any maximum of the density on a bond between two like atoms of a non-metal or metalloid to those atoms.", "The values leave out spin–orbit coupling.", "The remaining notes are on the crystal's structure and ground state.", "With spin–orbit coupling a gap in r²SCAN+rVV10 is usually too narrow, so it needn't be nearer the real one than the gap without."], "caution": "The crystal's structure or ground state is in some doubt; see the notes after the results.", "structure": {"cell": {"a": 8.311, "b": 13.914, "c": 7.864, "beta": 110.07}, "sites": [["Cs", "2a", 0, 0, 0], ["Cs", "4g", 0, 0.3171, 0], ["Cs", "4h", 0, 0.1617, 0.5], ["Np", "2d", 0, 0.5, 0.5], ["S", "4i", 0.3245, 0, 0.7029], ["S", "8j", 0.1903, 0.3724, 0.6937]], "relaxed_in": "r²SCAN+rVV10", "starting_structure": "a calculated one from the Alexandria database"}, "values": {"mean_charges_e": {"Cs": 0.79, "Np": 2.02, "S": -1.0}, "mean_basin_volumes_Å3": {"Cs": 39.5, "Np": 16.7, "S": 34.8}}, "ground_state": {"method": "r²SCAN+rVV10", "program": "our DFT code", "energy_above_hull_meV_per_atom": 108, "magnetic_order": "none"}, "notes_on_the_results": {"notes": ["The remaining notes are on the crystal's structure and ground state.", "At its size, the gap in r²SCAN+rVV10 is typically 20 to 40% too narrow, by our tests, and can be under half the real one."]}, "run_times": {"this_property": ["Our DFT code, r²SCAN+rVV10 single point with Bader charges (12 atoms, 96 k-points): 30 s on 16 vCPUs (Intel Xeon)."]}}